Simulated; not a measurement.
{"material": "amorphous SiO₂/largely crystalline HfO₂ with an oxide layer of 75% Tc and 25% Ge", "family": "dipole layers between amorphous silica and largely crystalline hafnia", "design": {"dopant": "Ge", "codopant": "Tc", "share": 75}, "added_cations_1e14_per_cm2": {"Ge": 1.81, "Tc": 5.44}, "method": "Learned potentials made this structure. NEP89 quenched the two films, and PET-MAD relaxed them, and then, with every mass set to 25 u, melted the middle of the stack at 5000 K, held it at 3200 K for 4.5 ps, cooled it to 1400 K in 9 ps and then to 100 K, and relaxed it. r²SCAN at 500 eV (PAW, Γ point, dipole correction) then relaxed it for up to 12 steps, towards 0.12 eV/Å. Atoms tagged 0 stayed where the potentials put them, and those tagged 2 moved as one body. The undoped stacks' and crystalline oxides' values were calculated beforehand in the DFT code, with the same PAW files. A threshold shift is the vacuum step of a blank, which is the same stack with a layer of HfO₂, less this stack's. In trials with Tc alone, no chain of bonds joined the silica to the hafnia in 8 of 11 cells. The shift of such a cell is that of two separate faces with the oxide between them, and not of a bonded gate stack.", "check_against_measurements": "This method missed its check: for six elements, differences between mean shifts were 0.32 V off, where 0.25 was allowed and predicting no change gives 0.44. That supports a large change's direction, and not its size. The other quantities are unchecked. No measured shift was compared for Ge. No measured shift was compared for Tc.", "limits": "There is no silicon channel, gate metal or fixed charge, and the layer was put at the interface by hand. The potentials have no explicit long-range electrostatics. PET-MAD's energies favour large dipoles more than r²SCAN's do, so it probably exaggerates differences between layers. The slab's free faces can set its gap. The melt's height is fixed by an assumed volume for each oxide, which the added thickness mostly repeats.", "note": "This is one small glass. Its step scatters from glass to glass by 0.6 to 1.2 V, depending on the layer, so only the mean of many is a prediction. A state's shares are as the DFT code divides it among the atoms, and another division would give other shares.", "zero_of_the_shifts": "The blank only adds HfO₂ to HfO₂, which should shift nothing, yet its vacuum step lies 0.26 ± 0.05 V from that of the stack with no layer, for an unknown cause. So the zero of these shifts is unsure by about that much, and those from the blank were mostly more negative than the measured ones.", "r2SCAN": {"vacuum_step_hafnia_less_silica_eV": -2.72, "slab_gap_eV": 0.535, "highest_filled_state_shares": {"Si": 0.01, "O": 0.91, "Hf": 0.04, "Tc": 0.04, "Ge": 0.0}, "lowest_empty_state_shares": {"Si": 0.0, "O": 0.47, "Hf": 0.03, "Tc": 0.5, "Ge": 0.0}, "threshold_shift_V": 1.193, "largest_force_left_eV_per_angstrom": 0.615, "dopants": {"Ge": {"effective_coordination_number": 4.3, "oxygen_bond_angstrom": 1.789, "share_of_its_oxygens_on_Si": 0.0, "share_of_its_oxygens_on_Hf": 0.57}, "Tc": {"effective_coordination_number": 3.98, "oxygen_bond_angstrom": 1.735, "share_of_its_oxygens_on_Si": 0.04, "share_of_its_oxygens_on_Hf": 0.5}}, "Si_O_Si_bridges": 47, "oxygens_on_one_Si": 2, "O_O_bonds": 0}, "structure_from_the_learned_potentials": {"cell_angstrom": [10.5, 10.5, 32.0], "elements": "Si Si O O Si O Si O Si Si O O O O O O Si O O Si O O Si O O O O O Si O O O O Si O O Si Si O O Si O Si Si O O Si Si O O O O O O Si O O O O O O O Si O O Si O Si Si O O Si O O O Hf Hf O Hf Hf O Hf Hf O O O O O O Hf O O O O O O O O O Hf Hf O O O Hf Hf O O O Hf O O O O Hf O Hf O O Hf Hf O Hf Hf Hf Hf O O O O O Hf O Hf O O O O O Hf O O O Hf O Tc O O O Tc O Ge O Tc O Tc O O O O O O Tc Ge O O O O O O O O O O O O Tc", "tags": "101011110001111000100001101100000001100111100011101010011100011000010001112212221112122122111221222121121112122221211122121121211122221121211122111111111111111111111111111111111", "positions_angstrom": [[0.65, 3.733, 12.052], [3.743, 7.962, 6.439], [9.564, 7.786, 12.929], [6.683, 7.696, 8.334], [9.354, 6.338, 12.163], [1.238, 7.86, 9.746], [6.173, 9.697, 12.416], [2.709, 5.622, 9.489], [7.82, 4.75, 7.492], [2.595, 2.684, 7.768], [5.491, 1.182, 6.605], [2.383, 0.6, 13.07], [5.226, 5.731, 13.201], [5.108, 0.012, 13.366], [5.796, 10.072, 10.865], [7.615, 5.301, 9.01], [2.109, 6.927, 8.748], [10.08, 1.79, 8.604], [6.079, 6.642, 10.745], [6.416, 6.373, 9.218], [4.412, 10.348, 8.567], [3.906, 3.559, 8.087], [4.159, 0.345, 7.031], [7.788, 9.964, 12.624], [6.078, 8.13, 12.764], [9.396, 4.462, 7.328], [4.207, 2.464, 13.09], [4.098, 1.557, 10.712], [6.806, 7.455, 6.722], [1.114, 6.364, 7.616], [6.284, 1.548, 9.102], [2.072, 2.208, 9.204], [2.573, 7.153, 5.586], [4.028, 4.717, 9.208], [5.128, 5.672, 8.555], [0.033, 3.39, 10.574], [10.106, 8.015, 9.853], [6.64, 1.864, 7.536], [7.368, 5.939, 6.466], [2.271, 3.608, 11.805], [0.866, 0.945, 12.598], [10.431, 5.131, 12.53], [9.279, 9.319, 12.395], [9.496, 8.738, 6.794], [3.752, 9.564, 6.139], [1.523, 3.654, 7.095], [3.834, 0.994, 13.75], [0.585, 2.054, 9.833], [4.482, 4.066, 10.642], [0.493, 5.216, 5.399], [7.817, 5.961, 12.517], [6.892, 3.44, 7.259], [0.365, 2.452, 13.049], [9.544, 8.254, 8.355], [1.056, 6.641, 6.024], [9.547, 6.664, 10.567], [9.602, 9.242, 10.785], [0.776, 0.918, 10.963], [3.296, 7.754, 8.003], [2.926, 1.389, 6.878], [8.011, 1.134, 7.139], [10.336, 10.314, 13.12], [3.756, 2.932, 11.58], [10.473, 7.84, 5.842], [5.292, 7.533, 6.106], [9.605, 1.288, 7.11], [10.063, 10.273, 6.729], [5.125, 0.64, 9.84], [0.107, 3.94, 6.391], [7.954, 8.522, 6.252], [10.096, 2.412, 6.002], [6.3, 6.573, 12.354], [5.94, 2.203, 22.97], [2.003, 7.645, 21.563], [2.003, 4.038, 24.784], [8.722, 0.537, 26.166], [3.988, 7.284, 22.296], [4.721, 7.542, 24.591], [3.476, 0.539, 26.176], [6.136, 2.288, 25.066], [5.682, 5.931, 22.995], [10.495, 7.394, 22.363], [2.101, 9.665, 20.802], [9.973, 4.041, 24.58], [3.394, 5.243, 22.137], [9.972, 0.54, 24.584], [4.772, 2.292, 26.542], [8.863, 6.234, 22.435], [4.721, 0.542, 24.588], [0.889, 5.789, 25.066], [7.199, 4.058, 21.652], [2.284, 3.305, 20.328], [2.22, 6.542, 18.908], [9.97, 7.54, 24.581], [2.002, 7.541, 24.786], [0.798, 2.24, 23.048], [10.02, 2.291, 26.54], [7.58, 9.29, 26.59], [7.579, 5.785, 26.595], [10.033, 0.674, 22.464], [6.136, 9.289, 25.068], [6.107, 8.972, 22.894], [8.236, 4.606, 16.931], [2.329, 2.289, 26.601], [7.225, 2.058, 21.142], [3.002, 0.257, 17.164], [4.637, 7.243, 20.47], [2.33, 9.29, 26.6], [4.528, 1.332, 18.316], [3.474, 7.539, 26.178], [7.251, 0.539, 24.774], [4.722, 4.046, 24.59], [2.001, 0.539, 24.788], [0.686, 9.433, 22.798], [0.889, 2.288, 25.069], [10.288, 6.551, 20.304], [9.033, 4.311, 22.549], [8.744, 8.992, 22.653], [10.021, 9.285, 26.54], [8.725, 7.535, 26.167], [0.532, 2.533, 19.58], [7.578, 2.286, 26.589], [4.365, 0.834, 22.409], [5.114, 4.111, 22.457], [0.888, 9.288, 25.069], [4.098, 7.621, 18.59], [7.252, 4.039, 24.776], [5.096, 2.874, 20.585], [3.933, 7.58, 14.675], [10.315, 7.031, 17.551], [7.248, 7.537, 24.782], [3.474, 4.039, 26.177], [10.02, 5.786, 26.537], [8.724, 4.036, 26.165], [10.411, 3.78, 21.149], [3.547, 0.923, 15.369], [4.771, 5.79, 26.552], [0.676, 0.903, 20.798], [2.328, 5.79, 26.597], [1.863, 3.863, 22.273], [3.589, 9.427, 22.344], [3.312, 0.877, 20.704], [4.773, 9.291, 26.546], [6.134, 5.786, 25.073], [8.314, 1.827, 16.4], [4.598, 6.068, 15.068], [8.643, 2.184, 22.589], [0.353, 4.453, 18.502], [6.221, 5.91, 15.616], [0.536, 6.172, 18.797], [0.473, 9.048, 19.598], [0.022, 9.852, 18.144], [3.538, 4.754, 15.104], [6.381, 9.274, 17.122], [7.634, 3.666, 14.354], [3.809, 2.556, 19.309], [6.625, 0.346, 17.911], [0.831, 5.614, 22.982], [2.173, 1.8, 18.37], [7.29, 8.161, 20.495], [3.96, 3.939, 18.404], [5.846, 3.188, 16.441], [7.325, 9.336, 21.653], [8.377, 1.088, 18.004], [10.212, 1.183, 18.258], [8.094, 2.241, 19.309], [8.774, 9.786, 17.806], [8.448, 0.253, 21.048], [3.452, 2.676, 22.726], [7.122, 9.03, 15.654], [6.352, 7.929, 18.209], [1.247, 9.886, 16.91], [4.623, 9.337, 16.893], [6.057, 0.305, 21.228], [3.083, 9.347, 18.949], [4.164, 6.538, 17.028], [7.46, 3.426, 16.005]]}, "structure_after_r2SCAN": {"cell_angstrom": [10.5, 10.5, 32.0], "elements": "Si Si O O Si O Si O Si Si O O O O O O Si O O Si O O Si O O O O O Si O O O O Si O O Si Si O O Si O Si Si O O Si Si O O O O O O Si O O O O O O O Si O O Si O Si Si O O Si O O O Hf Hf O Hf Hf O Hf Hf O O O O O O Hf O O O O O O O O O Hf Hf O O O Hf Hf O O O Hf O O O O Hf O Hf O O Hf Hf O Hf Hf Hf Hf O O O O O Hf O Hf O O O O O Hf O O O Hf O Tc O O O Tc O Ge O Tc O Tc O O O O O O Tc Ge O O O O O O O O O O O O Tc", "tags": "101011110001111000100001101100000001100111100011101010011100011000010001112212221112122122111221222121121112122221211122121121211122221121211122111111111111111111111111111111111", "positions_angstrom": [[0.744, 3.748, 12.024], [3.743, 7.962, 6.439], [9.702, 7.815, 12.894], [6.683, 7.696, 8.334], [9.499, 6.367, 12.13], [1.283, 7.907, 9.732], [6.314, 9.696, 12.33], [2.709, 5.619, 9.502], [7.82, 4.75, 7.492], [2.595, 2.684, 7.768], [5.491, 1.182, 6.605], [2.519, 0.663, 13.072], [5.436, 5.698, 13.185], [5.258, 0.044, 13.244], [5.89, 10.029, 10.792], [7.615, 5.301, 9.01], [2.109, 6.927, 8.748], [10.08, 1.79, 8.604], [6.115, 6.655, 10.748], [6.416, 6.373, 9.218], [4.412, 10.348, 8.567], [3.906, 3.559, 8.087], [4.159, 0.345, 7.031], [7.916, 9.99, 12.578], [6.228, 8.141, 12.766], [9.396, 4.462, 7.328], [4.369, 2.534, 13.007], [4.137, 1.525, 10.701], [6.806, 7.455, 6.722], [1.114, 6.364, 7.616], [6.284, 1.548, 9.102], [2.072, 2.208, 9.204], [2.573, 7.153, 5.586], [4.028, 4.717, 9.208], [5.128, 5.672, 8.555], [0.066, 3.386, 10.586], [10.158, 8.044, 9.824], [6.64, 1.864, 7.536], [7.368, 5.939, 6.466], [2.356, 3.598, 11.76], [0.986, 0.977, 12.598], [10.598, 5.182, 12.492], [9.415, 9.349, 12.371], [9.496, 8.738, 6.794], [3.752, 9.564, 6.139], [1.523, 3.654, 7.095], [4.025, 1.056, 13.623], [0.593, 2.05, 9.826], [4.558, 4.073, 10.609], [0.493, 5.216, 5.399], [7.962, 5.98, 12.467], [6.892, 3.44, 7.259], [0.491, 2.484, 13.056], [9.544, 8.254, 8.355], [1.056, 6.641, 6.024], [9.63, 6.684, 10.537], [9.694, 9.278, 10.764], [0.837, 0.933, 10.974], [3.296, 7.754, 8.003], [2.926, 1.389, 6.878], [8.011, 1.134, 7.139], [10.468, 10.331, 13.129], [3.839, 2.936, 11.515], [10.473, 7.84, 5.842], [5.292, 7.533, 6.106], [9.605, 1.288, 7.11], [10.063, 10.273, 6.729], [5.159, 0.611, 9.817], [0.107, 3.94, 6.391], [7.954, 8.522, 6.252], [10.096, 2.412, 6.002], [6.463, 6.597, 12.314], [7.199, 2.176, 22.724], [3.266, 7.61, 21.295], [3.292, 4.009, 24.538], [10.012, 0.508, 25.919], [5.245, 7.26, 22.165], [6.01, 7.514, 24.344], [4.765, 0.51, 25.929], [7.426, 2.26, 24.819], [6.984, 5.891, 22.781], [11.742, 7.352, 22.067], [3.309, 9.628, 20.607], [11.262, 4.012, 24.333], [4.666, 5.23, 21.961], [11.261, 0.511, 24.337], [6.061, 2.263, 26.295], [10.122, 6.188, 22.236], [6.011, 0.514, 24.341], [2.178, 5.76, 24.819], [8.457, 4.008, 21.399], [3.584, 3.289, 20.113], [3.34, 6.388, 18.812], [11.26, 7.511, 24.334], [3.291, 7.512, 24.539], [2.077, 2.228, 22.814], [11.309, 2.263, 26.293], [8.869, 9.261, 26.343], [8.868, 5.756, 26.348], [11.321, 0.675, 22.221], [7.426, 9.26, 24.821], [7.373, 8.857, 22.62], [9.373, 4.965, 16.684], [3.618, 2.26, 26.354], [8.446, 1.995, 20.94], [3.899, 0.173, 16.973], [5.987, 7.162, 20.407], [3.619, 9.261, 26.354], [5.67, 1.145, 18.056], [4.763, 7.51, 25.931], [8.54, 0.51, 24.528], [6.011, 4.018, 24.344], [3.291, 0.51, 24.541], [1.931, 9.398, 22.567], [2.178, 2.26, 24.823], [11.416, 6.474, 20.052], [10.284, 4.271, 22.316], [9.988, 8.865, 22.35], [11.31, 9.256, 26.294], [10.014, 7.507, 25.92], [1.823, 2.537, 19.36], [8.867, 2.258, 26.342], [5.598, 0.811, 22.188], [6.39, 4.104, 22.212], [2.177, 9.259, 24.822], [5.223, 7.486, 18.616], [8.541, 4.01, 24.529], [6.318, 2.828, 20.333], [4.281, 7.334, 15.022], [11.567, 7.009, 17.333], [8.537, 7.508, 24.535], [4.763, 4.01, 25.93], [11.31, 5.758, 26.29], [10.014, 4.008, 25.918], [11.679, 3.758, 20.918], [3.934, 1.036, 15.248], [6.06, 5.761, 26.305], [1.989, 0.902, 20.613], [3.618, 5.761, 26.35], [3.141, 3.853, 22.034], [4.816, 9.41, 22.156], [4.579, 0.819, 20.462], [6.062, 9.263, 26.3], [7.424, 5.758, 24.826], [9.714, 2.145, 16.258], [5.267, 5.952, 15.069], [9.924, 2.161, 22.358], [1.47, 4.335, 18.217], [6.954, 6.085, 15.304], [1.674, 6.052, 18.558], [1.501, 9.043, 19.622], [0.964, 9.855, 18.193], [4.497, 4.498, 15.476], [7.218, 9.385, 16.562], [8.673, 3.849, 14.227], [5.07, 2.393, 19.083], [7.749, 0.518, 16.898], [2.106, 5.597, 22.733], [3.322, 1.718, 18.199], [8.527, 8.215, 20.15], [5.125, 3.746, 18.132], [7.133, 3.308, 16.456], [8.582, 9.293, 21.394], [9.425, 1.122, 17.679], [11.198, 1.2, 18.303], [8.765, 2.075, 18.972], [9.76, 9.828, 17.702], [9.704, 0.241, 20.829], [4.723, 2.649, 22.491], [8.118, 8.703, 15.334], [7.124, 8.384, 17.984], [2.141, 9.829, 16.926], [5.556, 9.541, 16.103], [7.285, 0.243, 21.025], [4.202, 9.241, 18.731], [5.347, 6.381, 17.138], [8.678, 3.648, 15.887]]}, "run_times": ["melt and quench of 2 cells with the learned potential PET-MAD, 64 runs (177 atoms): 2,318 to 9,558 s each on 4 vCPUs (AMD EPYC, Intel Xeon).", "r²SCAN relaxation, 124 runs (177 atoms): 171 to 2,116 s each on 16 vCPUs (AMD EPYC, Intel Xeon).", "HSE06 single point, 3 runs (177 atoms): 938 to 993 s each on 16 vCPUs (AMD EPYC)."]}